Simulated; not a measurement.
{"formula": "CeNiGa2", "space_group": "Cmmm", "property": "magnetic moments under pressure", "method": {"name": "r²SCAN, from cells of slightly less and more volume with the shape and atoms relaxed, at 0 K", "program": "dft", "known_error": "In our tests of r²SCAN on three strongly magnetic metals, the net moment's fall with pressure was within 12% of the measured one in two of them, but three times too small in YFe₂, and in 29 crystals whose d ln m/d ln V was 1 or more, another meta-GGA found no magnetic order in half, and typically differed by a factor of two in the rest."}, "notes": ["The remaining notes are on the crystal's structure and ground state.", "r²SCAN leaves the 4f electron of trivalent Ce at the Fermi level, which can make an insulator a metal. A partly filled 4f shell has several states in r²SCAN, and a calculation can end in one that is up to 0.1 eV per atom above the lowest.", "r²SCAN can give a metal moments that are too large, or that the real one lacks, and can choose the wrong order."], "caution": "Some of these results are doubtful; see the notes after them.", "structure": {"cell": {"a": 4.176, "b": 17.429, "c": 4.165}, "sites": [["Ce", "4i", 0, 0.3586, 0], ["Ni", "4j", 0, 0.0725, 0.5], ["Ga", "2a", 0, 0, 0], ["Ga", "2c", 0.5, 0, 0.5], ["Ga", "4j", 0, 0.2096, 0.5]], "relaxed_in": "r²SCAN", "starting_structure": "a calculated one from the Materials Project"}, "values": {"log_moment_slope_with_log_volume": 1.46, "hydrostatic_bulk_modulus_GPa": 85.6}, "ground_state": {"method": "r²SCAN", "program": "dft", "energy_above_hull_meV_per_atom": 0, "magnetic_order": "antiferromagnetic", "kind_of_order_is_decided_in_this_method": false}, "notes_on_the_results": {"notes": ["With 2% less and more volume (steps of 0.02 in ln V), and the shape and atoms relaxed, in the same magnetic order, the pressure changes by +1.78 and −1.64 GPa, which is a bulk modulus of 85.6 GPa. Each 1% of volume changes a by 0.32%, b by 0.27% and c by 0.40%.", "The integral of the spin density's size, which is 0.25 μB per atom, changes by −3.04% when squeezed and by +2.78% when stretched, so d ln m/d ln V is 1.46.", "Its elastic constants didn't settle whether the structure is mechanically stable, and these results are for it with its symmetry kept.", "The remaining notes are on the crystal's structure and ground state.", "The magnetic order is undecided, since the lowest states are too close to rank with confidence.", "A distortion to a lower symmetry strains the crystal by up to 0.2%, which is averaged out in the structure that is given."]}, "run_times": {"this_property": ["r²SCAN relaxation in a fixed cell, 7 runs (16 atoms, 288 k-points, spin-polarised): from 13 min (3 steps) to 19 min (4 steps) on 16 vCPUs (AMD EPYC), summing to 1.9 h."]}}